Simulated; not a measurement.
{"formula": "Mg2TeSe", "space_group": "P3m1", "property": "point defect", "of": {"defect": "N on Se's site"}, "method": {"name": "HSE06 supercell at one k-point, with the atoms held where r²SCAN+rVV10 left them after a search in PBEsol, and corrected for its size", "program": "VASP 6.6.1, with our DFT code for the band gap and the permittivities, and pydefect 0.10.1 for the correction", "known_error": "Only two deep acceptors' levels were checked, which were 0.06 and 0.13 eV deeper than measured; it binds localised holes less deeply than our study in r²SCAN, by up to 2 eV in the widest gaps."}, "notes": ["Charges from +1 to −1 were calculated, in a supercell of 48 atoms whose images lie 11.3 Å apart. There, at one mean-value k-point, away from Γ, VASP relaxed ten defect structures with PBEsol, and then, with r²SCAN+rVV10, the best at each charge that the defect held. A relaxation stops, often at its first step in the second functional, once it is predicted to gain under 4 meV more in the first or 8 meV in the second, and that gain is counted. One that runs out of steps may have up to 50 meV left. The size correction (after Kumagai and Oba) uses a static permittivity of 7.0 to 7.5 by axis.", "Only the nearest neighbours are listed, so longer bonds may be left out.", "The remaining notes are on the crystal's structure and ground state.", "The gap in r²SCAN+rVV10 is typically 20 to 30% too narrow, by our tests.", "With spin–orbit coupling a gap in r²SCAN+rVV10 is usually too narrow, so it needn't be nearer the real one than the gap without."], "caution": "Some of these results are doubtful; see the notes after them.", "structure": {"cell": {"a": 4.38, "c": 7.116}, "sites": [["Mg", "1a", 0, 0, 0], ["Mg", "1b", "1/3", "2/3", 0.4598], ["Te", "1a", 0, 0, 0.6073], ["Se", "1b", "1/3", "2/3", 0.0989]], "relaxed_in": "r²SCAN+rVV10", "starting_structure": "a calculated one from the Alexandria database"}, "values": {"host_band_gap_eV": 2.67, "stable_charges": [0, -1], "further_charges_may_be_stable": true, "transition_levels": [{"charges": "0/-1", "above_valence_band_eV": null, "below_conduction_band_eV": null}]}, "ground_state": {"method": "r²SCAN+rVV10", "program": "our DFT code", "energy_above_hull_meV_per_atom": 35, "magnetic_order": "none"}, "notes_on_the_results": {"notes": ["VASP then ran HSE06 on three of the defect's structures and on the perfect cell, with the atoms held. Those are the states that were stable in r²SCAN or might become so, and the hybrid hasn't tested any other charge. The valence-band top is the perfect cell's highest level, moved by r²SCAN's step from its k-point to the true top, and the gap of 2.7 eV is HSE06's by our DFT code. These values leave out spin–orbit coupling, which narrows the ground state's gap by 0.26 eV.", "As the Fermi level rises through the gap, the defect's charge goes from 0 to −1. (0/−1) isn't settled: at a charge of 0, the study in r²SCAN, with self-interaction taken out, traps its hole, and the hybrid binds it less than that study does, and by under 0.6 eV if at all, on a structure from that study. It isn't known whether the defect can turn positive.", "Counting from the valence-band top, the study from r²SCAN+rVV10's energies, in the same gap, has (0/−1) at 0.54 eV. That study's energy at a charge of 0 isn't plain r²SCAN's, whose self-interaction tends to spread a carrier. The trapped hole's energy is taken from its orbital, as calculated in the same structure without that carrier.", "At a charge of −1, it has 4 Mg at 2.02 to 2.06 Å, where Se had 4 Mg at 2.57 to 2.63 Å.", "With self-interaction taken out, the study in r²SCAN traps a hole 0.54 eV from the valence-band top, at a charge of 0. Methods can differ by half an eV or more on such a carrier, even on one structure.", "These further numbers aren't settled. A state at a charge of 0 isn't counted, since a carrier is bound less than in r²SCAN with its self-interaction taken out. If it is counted, then by HSE06's own states, at 0 and −1, (0/−1) lies 0.25 eV above the valence-band top. At a charge of 0 another structure lies 0.04 eV lower, but there a carrier has a wide orbital, which in so small a cell gains too much by exchange with itself.", "No starting structure put a second hole into the first one's distortion, so a state with two may lie lower than any here, which would deepen its level or add one.", "HSE06 often makes so wide a gap too narrow, by a few tenths of an eV or, in the widest, by over 2 eV, so levels may lie further from one edge or both than is given, and one just inside the true gap may be missed.", "The remaining notes are on the crystal's structure and ground state.", "Another structure of this formula, one from Alexandria in space group I-42d, lies 12 meV per atom below the crystal."]}, "run_times": {"this_property": ["Our DFT code, r²SCAN single point, 2 runs (4 atoms): 6 s (108 k-points) and 11 s (450 k-points) on 4 vCPUs (AMD EPYC).", "Our DFT code, r²SCAN single point with band energies, 2 runs (4 atoms, 108 k-points): 6 s (bands at 7 k-points) and 11 s (bands at 68 k-points) on 4 vCPUs (AMD EPYC).", "Our DFT code, HSE06 single point (4 atoms, 108 k-points): 12 s on 16 vCPUs (AMD EPYC).", "Our DFT code, r²SCAN single point with band energies (4 atoms, 196 k-points, bands at 4 k-points): 8 s on 4 vCPUs (Intel Xeon).", "Our DFT code, r²SCAN DFPT Γ-point phonons, permittivity and Born charges with their ground state (4 atoms, 144 k-points, further k-points of its own for the field's response): 42 s on 4 vCPUs (AMD EPYC).", "pydefect, finite-size charge corrections, 15 runs: 2 to 5 s each on 4 vCPUs, summing to 37 s.", "Its runs, timed or not, include those on the perfect crystal, and the semilocal search for the defect's structures."]}}